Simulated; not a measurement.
{"formula": "Cs2PbMnBr6", "space_group": "P-3m1", "property": "relaxed structure and formation energy", "method": {"name": "r²SCAN+U+rVV10 (U = 1.7 eV on Mn)", "program": "dft", "known_error": "On oxides and halides with a U in our tests, it missed measured formation enthalpies by 0.03 eV per atom and volumes by 2% on average. Its competing phases and elements may have used any of our builds. Put on one zero, their energies agreed within 0.13 meV per atom in nine of ten, but about one magnetic run in fifty ended in another state."}, "notes": ["A learned potential took the relaxation's first steps, and DFT finished it. No distortion of lower symmetry was looked for, except any that an order of spins or orbitals brings, so the crystal may be unstable against one.", "The values with spin–orbit coupling rest on a further run, with no atom moved and the spins started along c. All the others leave it out. In our tests on four compounds of Pb, formation energies lay 0.12 eV per atom below measured enthalpies on average without the coupling, and 0.03 below with it.", "The hull is built from a list of measured and predicted phases of these elements, in the same method. Most of those were relaxed by a learned potential and then loosely by DFT, which in a few left the potential's cell as it was.", "The energies of the metals with a U, and of O₂, F₂ and Cl₂, each have a shift that is fitted to measured formation enthalpies.", "The formation energy is relative to bcc Cs, fcc Pb, Mn's fitted energy and solid Br₂.", "Our list of phases has no other structure of this formula, so none was compared.", "Its gap is called direct or indirect in the zone of the magnetic cell, which is twice as large as the crystal's primitive cell and folds its bands.", "In our tests on five chlorides and bromides, the gap in r²SCAN with a U was up to 1.5 eV too narrow.", "With spin–orbit coupling a gap in r²SCAN+U+rVV10 is usually too narrow, so it needn't be nearer the real one than the gap without.", "r²SCAN+U+rVV10 can choose the wrong magnetic order, or give one to a crystal that really has none."], "values": {"formation_energy_eV_per_atom": -1.531, "energy_above_hull_meV_per_atom": 36, "band_gap_eV": 3.78, "gap_is_direct": false, "least_direct_gap_eV": 3.82, "density_g_per_cm3": 4.65, "volume_Å3_per_atom": 35.97, "magnetic_order": "antiferromagnetic", "kind_of_order_is_decided_in_this_method": true, "net_moment_μB_per_formula_unit": 0.0, "formation_energy_with_spin_orbit_eV_per_atom": -1.501, "band_gap_with_spin_orbit_eV": 3.13, "dimensions_of_bonding": 3, "is_polar": false, "nearest_neighbours_Å": {"Mn–Br": 2.72, "Pb–Br": 2.98, "Cs–Br": 3.82}, "neighbours": {"Cs": "12 Br (3 at 3.82, 6 at 3.84 and 3 at 4.49 Å) [CsBr₁₂ anticuboctahedron]", "Pb": "6 Br at 2.98 Å [PbBr₆ octahedron, angles 81 to 99°]", "Mn": "6 Br at 2.72 Å [MnBr₆ octahedron]", "Br": "1 Mn at 2.72 Å, 1 Pb at 2.98 Å (Mn–Br–Pb 76°) and 4 Cs (1 at 3.82, 2 at 3.84 and 1 at 4.49 Å)"}, "shortest_distances_of_other_pairs_Å": {"Pb–Mn": 3.52}, "lowest_mixture_of_other_formulas": [{"formula": "CsMnBr3", "space_group": "P6_3/mmc", "share_of_atoms": 0.5, "formation_energy_eV_per_atom": -1.643, "structure_is_from": "the Materials Project"}, {"formula": "CsPbBr3", "space_group": "Pnma", "share_of_atoms": 0.5, "formation_energy_eV_per_atom": -1.491, "structure_is_from": "the Materials Project"}], "energy_above_that_mixture_meV_per_atom": 36}, "structure": {"cell": {"a": 7.679, "c": 7.043}, "sites": [["Cs", "2d", "1/3", "2/3", 0.2754], ["Pb", "1a", 0, 0, 0], ["Mn", "1b", 0, 0, 0.5], ["Br", "6i", 0.1682, 0.8318, 0.72]], "relaxed_in": "r²SCAN+U+rVV10 (U = 1.7 eV on Mn)", "before_relaxation": {"source": "a calculated one from the Alexandria database", "space_group": "P-3m1", "cell": {"a": 7.931, "c": 7.299}, "sites": [["Cs", "2d", "1/3", "2/3", 0.3034], ["Pb", "1a", 0, 0, 0], ["Mn", "1b", 0, 0, 0.5], ["Br", "6i", 0.1617, 0.8383, 0.7178]]}}, "notes_on_the_results": {"notes": ["Through its 6 Br, Pb shares faces with 2 Mn. Through its 6 Br, Mn shares faces with 2 Pb. That count leaves out Cs.", "The spins lie 7.0 Å or more apart and hardly couple, so they would be paramagnetic at all but the lowest temperatures.", "Occupations of the d shells' natural orbitals, out of 1 for each spin, with U = 1.7 eV on Mn: Mn, majority 1.00 × 5 and minority 0.10 × 2, 0.02 × 3."]}, "run_times": {"relaxation_and_ground_state": ["The learned potential PET-OMat, first guess at the structure, which DFT may not use (10 atoms): 10 s on 4 vCPUs (AMD EPYC).", "r²SCAN+U+rVV10 single point, 4 runs (spin-polarised): from 11 s (10 atoms, 36 k-points, light settings) to 22 s (20 atoms, 18 k-points, light settings) on 4 vCPUs (Intel Xeon), summing to 64 s.", "r²SCAN+U+rVV10 single point, 2 runs (20 atoms, 24 k-points, spin-polarised, light settings): 10 to 12 s each on 16 vCPUs (Intel Xeon).", "r²SCAN+U+rVV10 relaxation, 4 runs (spin-polarised): from 10 s (10 atoms, 144 k-points, 2 steps) to 30 s (20 atoms, 72 k-points, 2 steps) on 16 vCPUs (Intel Xeon), summing to 82 s.", "r²SCAN+U+rVV10 single point with band energies, 3 runs (20 atoms, spin-polarised): from 17 s (12 k-points, bands at 9 k-points) to 61 s (72 k-points, bands at 47 k-points) on 16 vCPUs (Intel Xeon), summing to 1.9 min.", "r²SCAN+U+rVV10+SOC single point with band energies, 2 runs (20 atoms, 12 k-points): 56 s (bands at 9 k-points) and 64 s (with a search for the band edges over many further k-points) on 16 vCPUs (Intel Xeon).", "Together these used 94 vCPU-minutes."]}}